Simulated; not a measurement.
{"formula": "RbMnPdCl6", "space_group": "Cm", "property": "magnetic ground state among collinear orders", "method": {"name": "r²SCAN+U+rVV10 (U = 1.7 eV on Mn)", "program": "dft", "known_error": "On oxides and halides with a U in our tests, it told rightly whether a magnet has a net moment or is an antiferromagnet in 158 of 184, missed measured ordered moments by 0.3 μB on average, and gave an order to 10 of 11 that really have none. Its competing phases and elements may have used any of our builds. Put on one zero, their energies agreed within 0.13 meV per atom in nine of ten, but about one magnetic run in fifty ended in another state."}, "notes": ["The moments are spins alone, and a site's is that within a sphere whose radius is about 0.4 of its atom's shortest bond.", "A label such as Cl2 counts that element's sites, in the structure's order.", "In our tests on five chlorides and bromides, the gap in r²SCAN with a U was up to 1.5 eV too narrow."], "caution": "Some of these results are doubtful; see the notes after them.", "structure": {"cell": {"a": 11.09, "b": 5.126, "c": 7.84, "beta": 96.37}, "sites": [["Rb", "2a", 0, 0, 0], ["Mn", "2a", 0.3475, 0, 0.5904], ["Pd", "2a", 0.6359, 0, 0.4196], ["Cl", "2a", 0.1389, 0, 0.4213], ["Cl", "2a", 0.3009, 0, 0.8744], ["Cl", "2a", 0.4368, 0, 0.2969], ["Cl", "2a", 0.5689, 0, 0.6935], ["Cl", "2a", 0.6955, 0, 0.1475], ["Cl", "2a", 0.8388, 0, 0.5464]], "relaxed_in": "r²SCAN+U+rVV10 (U = 1.7 eV on Mn)", "starting_structure": "a calculated one from the Alexandria database"}, "values": {"magnetic_order": "antiferromagnetic", "kind_of_order_is_decided_in_this_method": true, "net_moment_μB_per_formula_unit": 0.0, "site_moments_μB": {"Mn": [4.34, -4.34], "Pd": [0.19, -0.19], "Cl2": [0.03, -0.03]}, "list_of_orders": [{"order": "the ground state's order (spins opposed in all of the Mn–Mn pairs at 5.13 Å, half at 6.11 Å and all at 7.84 Å)", "energy_meV_per_magnetic_atom": -28}, {"order": "spins opposed in all of the Mn–Mn pairs at 5.13 Å, half at 6.11 Å and none at 7.84 Å", "energy_meV_per_magnetic_atom": -19.4}, {"order": "spins opposed in none of the Mn–Mn pairs at 5.13 Å, all at 6.11 Å and all at 7.84 Å", "energy_meV_per_magnetic_atom": -1.5}, {"order": "spins opposed in none of the Mn–Mn pairs at 5.13 Å, all at 6.11 Å and none at 7.84 Å", "energy_meV_per_magnetic_atom": -0.2}, {"order": "parallel spins", "energy_meV_per_magnetic_atom": 0}]}, "ground_state": {"method": "r²SCAN+U+rVV10", "program": "dft", "energy_above_hull_meV_per_atom": 35}, "notes_on_the_results": {"notes": ["By their coarse meshes of k-points, the list's energies can be several meV off.", "The crystal's relaxation moved far from the starting structure.", "The crystal's relaxation began in space group P1 with 9 atoms in the primitive cell, and ended within 0.03 Å of the higher symmetry of space group Cm.", "Spins are opposed in all of the Mn–Mn pairs at 5.13 Å and in half at 6.11 Å. The spins form alternating (1 1 −1) layers, 4.1 Å apart. The pairs that Cl bridges at over 140° are Mn–Cl–Mn at 5.13 Å (165°), all opposed; and Pd–Cl–Pd at 5.13 Å (178°), all opposed.", "This is the lowest state found from 17 collinear starts. The list's distances and energies, per Mn, are from rougher runs with fewer k-points, on the structure relaxed from parallel spins. With the two compared states relaxed and with the full k-points, this state lies 18.9 meV per Mn below parallel spins. The list leaves out further states, from 0.0 up.", "The electrons with a U may settle in several states, and this is the lowest that a search found in this cell."]}}